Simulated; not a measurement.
{"formula": "CrP2O6", "space_group": "C2/c", "property": "band gap", "method": {"name": "HSE06, without phonons or spin–orbit coupling", "program": "dft", "known_error": "In our tests on 44 magnetic insulators of 3d metals, HSE06 missed the measured gap, mostly an edge of absorption, by 0.7 eV on average, and was usually too wide."}, "notes": ["Excitations within a partly filled d shell can absorb light far below this gap.", "Coordinates of k are in the reciprocal axes of the conventional cell.", "The remaining notes are on the crystal's structure and ground state.", "r²SCAN+U can choose the wrong magnetic order, or give one to a crystal that really has none."], "values": {"band_gap_eV": 3.33, "gap_type": "indirect", "valence_top_at": "zone-boundary point k = (1, 0, −0.5)", "conduction_bottom_at": "Γ", "least_direct_gap_eV": 3.65, "least_direct_gap_at": "zone-boundary point k = (1, 0, 0)", "sizes_of_the_largest_moments_within_atomic_spheres_μB": {"Cr": 3.18}}, "structure": {"cell": {"a": 10.193, "b": 9.018, "c": 4.966, "beta": 109.51}, "sites": [["Cr", "4e", 0, 0.1118, 0.25], ["P", "8f", 0.2154, 0.4083, 0.2352], ["O", "8f", 0.1277, 0.0796, 0.658], ["O", "8f", 0.1509, 0.2598, 0.1846], ["O", "8f", 0.1558, 0.4958, 0.4508]], "relaxed_in": "r²SCAN+U (U = 1 eV on Cr)", "starting_structure": "a calculated one from the Materials Project"}, "ground_state": {"method": "r²SCAN+U", "program": "dft", "energy_above_hull_meV_per_atom": 79, "band_gap_eV": 1.51, "magnetic_order": "antiferromagnetic"}, "notes_on_the_results": {"notes": ["The remaining notes are on the crystal's structure and ground state.", "Another structure of this formula, one from the Materials Project in space group C2/c too but with its atoms arranged differently, lies 28 meV per atom below the crystal."]}, "run_times": {"this_property": ["HSE06 single point with band energies (18 atoms, 36 k-points, bands at 4 k-points, spin-polarised): 1.9 min on 16 vCPUs (Intel Xeon)."]}}